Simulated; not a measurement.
{"subject": "A step of wet etching: the Ge–H bond of Ge(SiH₃)₃–H, attacked in water by H₂SO₅, as an oxidant, with 3 further water molecules", "context": "The cluster is a free molecule that stands for one site of SiGe, with no lattice to hold it. The etchant is met in sulfuric acid with H₂O₂. Clusters and etchants are crossed systematically, so this needn't be a workable etch, and one step's rate isn't a film's etch rate.", "cluster_smiles": "[SiH3][Ge:1]([SiH3])([SiH3])[H:2]", "etchant_smiles": "[OH:3][O:4]S(O)(=O)=O", "numbered_atoms": "1 is the centre, 2 leaves it, and 3 or an atom like it attacks, and parts from 4. Protons on N, O, S and halogens are free to move, so the names are of the starting forms.", "total_charge": 0, "method": {"search": "A learned potential (OrbMol-v2), with a correction for the solvent that we fitted to DFT, searched at random for the complexes, intermediates and saddles, with protons passing directly or by way of the other molecules. It kept only paths on which the named etchant breaks the named bond, though a water may bind the centre too, and which leave the cluster's other bonds whole. So an attack by another of the molecules, on another bond or on a capping group may be faster. Most of that search ran on a quicker network that we taught to copy the potential, which then refined the lowest. All structures are closed shells, so no path by way of radicals, or of the solid's own electrons and holes, was searched.", "structures_and_vibrations": "B3LYP-D4 in PySCF, in a C-PCM continuum of water with SMD's radii (but at least 2 Å for metals), then converged the lowest candidates, followed each saddle downhill to both its ends by relaxations in short steps, and gave the vibrations, by differences of its forces. Its basis is def2-SVP on H to F, and def2-TZVP on heavier atoms without the main groups' f functions, with diffuse functions on N, chalcogens and halogens. Every structure, vibration and energy here is from DFT or beyond. ", "energies": "Final energies are single points by PySCF, in the def2-TZVPD basis with density fitting, in SMD's continuum of water at 25 °C, with SMD18's radii for Br and I and at least 2 Å for each metal. Elements past Kr have def2's scalar-relativistic core potentials, and there is no other relativity, no spin–orbit coupling and no counterpoise correction. The second continuum is C-PCM, with 1.2 times the van der Waals radii (1.32 Å for H, and at least 2.4 Å for metals) and no surface tensions. The values in a vacuum are on the same structures. There most ions with two or more negative charges don't bind their last electrons, which only the basis holds in. CCSD(T) is a composite estimate of its basis limit in a vacuum, with ωB97M-V's solvation energy added: Hartree–Fock in quadruple zeta, MP2's correlation extrapolated from triple and quadruple zeta (both by PySCF), and Psi4's DLPNO-CCSD(T) less its local MP2 in triple zeta, with its normal cut-offs, but for a tight one on pairs and looser ones on triples. The bases are jun-cc-pV(n+d)Z for H, B to F and Al to Cl, cc-pwCVnZ for the d block, and aug-cc-pwCVnZ less its highest diffuse shell for the heavier p block, with core potentials from Cu on. The d block's outer cores and the heavier p block's d shells are correlated, and other cores are frozen. On 14 small reactions of ours, the local approximation was 0.014 eV (0.6% of their mean size) from canonical CCSD(T) on average, and at most 0.04 eV (3%), and bound every complex a little too weakly.", "charges_and_bond_orders": "Charges, Wiberg's bond orders (both in intrinsic atomic orbitals) and frontier levels are ωB97M-V's in SMD. Atoms are numbered by their lines in that point's own structure, and angles are in degrees.", "free_energies": "A free energy adds to each method's energy the zero-point and thermal terms of a rigid rotor and harmonic oscillator, with Grimme's free-rotor entropy for soft modes, at 1 mol/L. Each state is the lowest arrangement that was found for it, with no symmetry number or entropy of conformers, so values are for one bond. Changes of conformer and of hydrogen bonds, the moves of protons away from an intermediate's centre or within the reactants' and products' complexes, and a metal's uptake of water are all taken to be fast.", "barriers_and_rates": "The barrier is the largest rise in free energy along the path, from the separate reactants, their complex, or any intermediate that is reached before that rise's top. B3LYP-D4, with estimated thermal terms, judges which minima off the path are so reached. But where such a minimum seemed deep enough to raise the barrier, and its way in lay within about 30 kJ/mol of that top, ωB97M-V at 25 °C settles it for all methods. Every method's barrier is along the path that is lowest by ωB97M-V, which needn't be its own lowest. Rates are Eyring's, with no tunnelling or recrossing. The continuum is that of pure water at 25 °C at every temperature, which is a rough stand-in for a hot or concentrated bath, and its own entropy is counted in the energy. Bringing molecules together costs a gas's entropy here, so a barrier from the separate reactants probably grows too fast with temperature, by roughly 15 kJ/mol in 100 K, and these rates give no reliable activation energy."}, "known_errors": "These calculations missed their check against measurements, in every method. On 31 measured rates of molecules in water, ωB97M-V's barriers are 13 kJ/mol (17%) off on average, which is over a hundredfold in rate. It orders 49 of 53 clearly different pairs of molecules' rates rightly, but its differences are about as far off as the measured ones are large. Against 19 etch rates of Si, Ge and their compounds, each taken as one site's barrier, it's 27 kJ/mol (30%) off, and orders only 16 of 21 clear pairs rightly, so it doesn't predict selectivities. Its 22 activation energies are 30 kJ/mol (51%) too low on average. No molecule tested an oxidation, fluoride's attack on Si, or any bond of Si or Ge but Si–O, and nothing tested HfO₂, ZrO₂, a low-k film or any III–V compound but AlN. For bonds of Ge, ωB97M-V rightly makes SiGe slower than Si in TMAH, but with a barrier 40 kJ/mol (46%) too high. That of Ge in H₂O₂ is 57 (83%) too high, which wrongly makes it slower than Si there, though it really etches far faster. In our oxidations by peroxides, ωB97M-V is on average 14 kJ/mol (about 12% of the barrier) above CCSD(T) at 100 highest saddles whose O–O is over 1.7 Å, by up to 49, but on average level with it at 292 shorter ones. So a barrier with a long O–O is probably too high, and its choice between two mechanisms with unlike O–O lengths is unreliable. The products' complex is the lowest oxidised form that was found, which may lie further steps beyond the last saddle. In our own tests, three new searches in place of the one, with an earlier and less thorough way of following them up, moved 102 barriers by 4 kJ/mol (6%) on average, 13 of them by over 10, and by at most 26. Converging and vibrating the structures again in a triple-zeta basis on every atom moved 21 smaller cases' barriers by 1.2 kJ/mol (1.4%) on average, and by at most 4. The forces leave out the grid's response. Adding it, on a finer grid, moved 34 structures' free energies by 0.3 kJ/mol on average (0.4% of a typical barrier), and by at most 3.", "separate_reactants": {"about": "The zero of every level is the cluster alone at 1 mol/L, and the etchant together with its waters at 1 mol/L, each in the continuum. That leaves out the coming together of HSO₅⁻ and H₃O⁺ from a dilute bath, whose free energy is +20 kJ/mol by ωB97M-V at 1 mol/L, from three waters round each.", "cluster": {"centre": "Ge2", "centre's_charge": -0.13, "centre's_neighbours": [{"atoms": "Ge2–H8", "group": "H, which leaves", "length_ang": 1.547, "bond_order": 0.97, "charge": -0.05}, {"atoms": "Ge2–Si1", "group": "SiH₃", "length_ang": 2.391, "bond_order": 0.99, "charge": 0.45, "angle_from_the_leaving_atom": 108}, {"atoms": "Ge2–Si3", "group": "SiH₃", "length_ang": 2.391, "bond_order": 0.99, "charge": 0.45, "angle_from_the_leaving_atom": 109}, {"atoms": "Ge2–Si4", "group": "SiH₃", "length_ang": 2.391, "bond_order": 0.99, "charge": 0.45, "angle_from_the_leaving_atom": 108}], "highest_filled_eV": -9.609, "lowest_empty_eV": 1.008}, "etchant_with_its_waters": {"molecules": "HSO₅⁻ + H₃O⁺ + 2 H₂O", "highest_filled_eV": -10.793}}, "mechanism": "oxidation in one step", "lowest_path_found": [{"point": "the reactants' complex", "molecules": "HSO₅⁻ + GeSi₃H₁₀ + H₃O⁺ + 2 H₂O", "free_energy_at_25_C_kJ_per_mol": {"ωB97M-V": 35.7, "PBE0-D3(BJ)": 37.8, "r²SCAN-D4": 39.3, "LC-ωPBE-D3(BJ)": 34.2, "ωB97M-V in C-PCM": 35.7}, "energy_without_thermal_terms_by_ωB97M-V_kJ_per_mol": -19.1, "centre": "Ge2", "centre's_charge": -0.13, "centre's_neighbours": [{"atoms": "Ge2–H5", "group": "H, which leaves", "length_ang": 1.551, "bond_order": 0.96, "charge": -0.06}, {"atoms": "Ge2–Si1", "group": "SiH₃", "length_ang": 2.394, "bond_order": 0.99, "charge": 0.46, "angle_from_the_leaving_atom": 107}, {"atoms": "Ge2–Si3", "group": "SiH₃", "length_ang": 2.397, "bond_order": 0.99, "charge": 0.45, "angle_from_the_leaving_atom": 107}, {"atoms": "Ge2–Si4", "group": "SiH₃", "length_ang": 2.394, "bond_order": 0.99, "charge": 0.45, "angle_from_the_leaving_atom": 107}]}, {"point": "saddle 1", "what": "Between the two ends of its descents, Ge2–O6 forms, H5–O6 forms, Ge2–H5 breaks, O6–O7 breaks, H26 moves from O12 to O10 and H29 moves from O13 to O12.", "unstable_mode_per_cm": "787i", "that_mode_mostly_changes": ["H5–O6", "Ge2–H5"], "free_energy_at_25_C_kJ_per_mol": {"ωB97M-V": 125.6, "PBE0-D3(BJ)": 92.4, "r²SCAN-D4": 63.0, "LC-ωPBE-D3(BJ)": 138.5, "ωB97M-V in C-PCM": 137.4}, "energy_without_thermal_terms_by_ωB97M-V_kJ_per_mol": 85.4, "centre": "Ge2", "centre's_charge": -0.09, "centre's_neighbours": [{"atoms": "Ge2–H5", "group": "H, which leaves", "length_ang": 1.634, "bond_order": 0.7, "charge": 0.03}, {"atoms": "Ge2–Si1", "group": "SiH₃", "length_ang": 2.395, "bond_order": 0.98, "charge": 0.47, "angle_from_the_leaving_atom": 104}, {"atoms": "Ge2–Si3", "group": "SiH₃", "length_ang": 2.393, "bond_order": 0.98, "charge": 0.46, "angle_from_the_leaving_atom": 106}, {"atoms": "Ge2–Si4", "group": "SiH₃", "length_ang": 2.394, "bond_order": 0.98, "charge": 0.46, "angle_from_the_leaving_atom": 104}, {"atoms": "Ge2–O6", "group": "OH(O)", "length_ang": 3.024, "bond_order": 0.1, "charge": -0.41, "hydrogen_bonds_accepted": 0, "angle_from_the_leaving_atom": 10}], "other_changing_bonds": [{"atoms": "H5–O6", "length_ang": 1.442, "bond_order": 0.23}, {"atoms": "O6–O7", "length_ang": 1.722, "bond_order": 0.68}, {"atoms": "O12–H29", "length_ang": 1.447, "bond_order": 0.24}, {"atoms": "O13–H29", "length_ang": 1.056, "bond_order": 0.6}]}, {"point": "the products' complex", "molecules": "GeSi₃H₉SO₄⁻ + H₃O⁺ + 3 H₂O", "free_energy_at_25_C_kJ_per_mol": {"ωB97M-V": -360.9, "PBE0-D3(BJ)": -359.0, "r²SCAN-D4": -349.3, "LC-ωPBE-D3(BJ)": -368.0, "ωB97M-V in C-PCM": -354.7}, "energy_without_thermal_terms_by_ωB97M-V_kJ_per_mol": -423.8, "centre": "Ge2", "centre's_charge": 0.26, "centre's_neighbours": [{"atoms": "Ge2–H5", "group": "H(O), which leaves", "length_ang": 4.214, "bond_order": 0, "charge": 0.42}, {"atoms": "Ge2–Si1", "group": "SiH₃", "length_ang": 2.4, "bond_order": 0.97, "charge": 0.46}, {"atoms": "Ge2–Si3", "group": "SiH₃", "length_ang": 2.404, "bond_order": 0.97, "charge": 0.45}, {"atoms": "Ge2–Si4", "group": "SiH₃", "length_ang": 2.401, "bond_order": 0.96, "charge": 0.46}, {"atoms": "Ge2–O7", "group": "O(S)", "length_ang": 1.914, "bond_order": 0.6, "charge": -0.89, "hydrogen_bonds_accepted": 1}]}], "barrier": {"at_25_C_kJ_per_mol": {"ωB97M-V": 125.6, "PBE0-D3(BJ)": 92.4, "r²SCAN-D4": 63.0, "LC-ωPBE-D3(BJ)": 138.5, "ωB97M-V in C-PCM": 137.4}, "range_over_the_methods_kJ_per_mol": 75.5, "that_range_as_percent_of_ωB97M-V's_barrier": 60, "by_ωB97M-V_it_runs": "from the separate reactants to saddle 1", "its_parts_by_ωB97M-V_kJ_per_mol": {"energy_in_a_vacuum": 86.8, "the_continuum": -1.5, "zero_point_energy": -8.8, "thermal_enthalpy": 3.7, "minus_T_times_entropy": 45.4}, "the_same_rise_by_the_structures'_B3LYP-D4_kJ_per_mol": 86.7}, "rates": [{"celsius": 25, "barrier_by_ωB97M-V_kJ_per_mol": 125.6, "log10_of_the_rate_per_second_with_1_mol_per_L_of_etchant_with_its_parts_together": {"ωB97M-V": -9.2, "PBE0-D3(BJ)": -3.4, "r²SCAN-D4": 1.8, "LC-ωPBE-D3(BJ)": -11.5, "ωB97M-V in C-PCM": -11.3}}, {"celsius": 80, "barrier_by_ωB97M-V_kJ_per_mol": 134.8, "log10_of_the_rate_per_second_with_1_mol_per_L_of_etchant_with_its_parts_together": {"ωB97M-V": -7.1, "PBE0-D3(BJ)": -2.2, "r²SCAN-D4": 2.2, "LC-ωPBE-D3(BJ)": -9.0, "ωB97M-V in C-PCM": -8.8}}, {"celsius": 130, "barrier_by_ωB97M-V_kJ_per_mol": 143.1, "log10_of_the_rate_per_second_with_1_mol_per_L_of_etchant_with_its_parts_together": {"ωB97M-V": -5.6, "PBE0-D3(BJ)": -1.3, "r²SCAN-D4": 2.5, "LC-ωPBE-D3(BJ)": -7.3, "ωB97M-V in C-PCM": -7.1}}], "net_reaction": {"about": "That bond's reaction with the neutral reagent, between separate molecules in the continuum with no explicit water, each at 1 mol/L but for water, which is pure. The path's own products may differ from these, as by taking up water. Against eight measured equilibria, ωB97M-V's net reactions are 28 kJ/mol (109%) too favourable for the four in which HF replaces a borate's OH, and 6 (47%) off on average for the rest.", "smiles": "O=S(=O)(O)OO + [SiH3][GeH]([SiH3])[SiH3] >> O=S(=O)(O)O + [OH][Ge]([SiH3])([SiH3])[SiH3]", "free_energy_at_25_C_kJ_per_mol": {"ωB97M-V": -362.5, "PBE0-D3(BJ)": -357.9, "r²SCAN-D4": -351.6, "LC-ωPBE-D3(BJ)": -365.9, "CCSD(T)": -368.6, "ωB97M-V in C-PCM": -355.6}, "energy_without_thermal_terms_by_ωB97M-V_kJ_per_mol": -368.4}, "starts_in_the_search": 8647, "doubts": ["Some of these results are doubtful; see the notes after them."], "series": ["Ge–H, with H or SiH₃ on the centre, in which what changes is the number of SiH₃ groups on the centre", "Ge–H, with OH or SiH₃ on the centre, in which what changes is the number of SiH₃ groups on the centre", "Ge–H, with F or SiH₃ on the centre, in which what changes is the number of SiH₃ groups on the centre", "Ge–H, with SiH₃ or GeH₃ on the centre, in which what changes is the number of GeH₃ groups on the centre", "M–H with three M′H₃ groups, in which what changes is the elements M and M′", "Ge(SiH₃)₃–H with each etchant"], "structures_ang": {"the separate cluster": ["Si 1.517 1.681 0.146", "Ge -0.335 0.299 -0.470", "Si 0.434 -1.801 -1.315", "Si -1.781 -0.033 1.405", "H 1.044 3.000 0.644", "H 2.298 1.022 1.225", "H 2.415 1.908 -1.017", "H -1.134 1.016 -1.584", "H 1.203 -2.516 -0.263", "H -0.711 -2.656 -1.726", "H 1.320 -1.600 -2.492", "H -2.950 -0.870 1.029", "H -2.279 1.270 1.921", "H -1.041 -0.719 2.496"], "the reactants' complex": ["Si 1.314 -1.985 -2.061", "Ge -0.071 -3.055 -0.427", "Si -2.395 -2.996 -1.009", "Si 0.246 -2.171 1.774", "H 0.339 -4.550 -0.391", "O 0.081 2.723 -1.964", "O -0.924 2.555 -0.948", "S -1.258 0.943 -0.705", "O -2.150 1.083 0.432", "O 0.029 0.323 -0.386", "O -1.848 0.442 -1.922", "O 1.998 3.585 -0.191", "O 1.426 1.621 1.409", "O -0.693 2.076 2.751", "H 2.389 -1.186 -1.421", "H 1.969 -3.035 -2.890", "H 0.533 -1.119 -2.975", "H -3.046 -4.271 -0.603", "H -3.085 -1.886 -0.306", "H -2.585 -2.825 -2.473", "H 1.542 -1.452 1.880", "H 0.257 -3.279 2.768", "H -0.847 -1.239 2.144", "H 0.848 3.031 -1.412", "H -0.782 1.500 3.528", "H 2.926 3.612 -0.479", "H 1.697 2.448 0.885", "H 0.649 1.866 2.048", "H 0.992 1.020 0.726", "H -1.346 1.736 2.103", "H 1.795 4.484 0.116"], "saddle 1": ["Si 1.320 1.467 2.461", "Ge 1.819 0.444 0.354", "Si 1.861 1.963 -1.494", "Si 3.734 -0.991 0.435", "H 0.563 -0.565 0.083", "O -0.138 -1.785 -0.233", "O -1.059 -3.208 -0.536", "S -2.576 -2.775 -0.721", "O -2.989 -2.083 0.501", "O -2.650 -1.911 -1.903", "O -3.227 -4.063 -0.909", "O -2.006 0.690 -2.195", "O -1.949 1.851 0.020", "O -1.845 0.041 1.734", "H 2.519 2.226 2.904", "H 0.179 2.406 2.325", "H 1.002 0.430 3.472", "H 1.869 1.207 -2.772", "H 3.084 2.802 -1.411", "H 0.664 2.842 -1.453", "H 3.881 -1.711 -0.855", "H 4.953 -0.178 0.680", "H 3.580 -1.979 1.532", "H 0.427 -1.946 -1.016", "H -2.419 0.236 2.492", "H -2.212 -0.271 -2.057", "H -1.164 0.712 -2.675", "H -1.167 2.426 0.089", "H -1.929 1.373 -0.921", "H -2.236 -0.757 1.298", "H -1.889 1.107 0.772"], "the products' complex": ["Si 2.393 -1.275 1.208", "Ge 0.498 -1.874 -0.136", "Si -1.339 -2.698 1.179", "Si 0.948 -3.102 -2.149", "H 2.641 1.723 -0.620", "O 1.744 2.015 -0.846", "O 0.001 -0.158 -0.822", "S -1.490 0.170 -1.243", "O -1.397 1.457 -1.932", "O -1.936 -0.919 -2.099", "O -2.248 0.251 0.013", "O -0.912 1.284 2.185", "O 0.320 3.163 0.959", "O -1.531 3.875 -0.661", "H 2.958 -2.521 1.783", "H 3.416 -0.587 0.383", "H 1.938 -0.376 2.298", "H -2.552 -2.896 0.354", "H -1.618 -1.796 2.321", "H -0.882 -4.014 1.700", "H -0.289 -3.744 -2.654", "H 1.476 -2.153 -3.160", "H 1.964 -4.145 -1.861", "H 1.215 1.195 -0.960", "H -1.593 3.015 -1.145", "H -1.418 0.861 1.450", "H -0.330 0.589 2.531", "H 0.971 2.723 0.301", "H -0.117 2.401 1.500", "H -2.397 4.004 -0.244", "H -0.436 3.533 0.365"]}, "notes_on_the_results": {"doubts": ["The structures' own method gives a barrier 39 kJ/mol lower, so ωB97M-V's own saddle may lie elsewhere."]}, "run_times": ["search by a learned potential (OrbMol-v2) plus a model of solvation (31 atoms): 688 s on 32 vCPUs (AMD EPYC).", "convergence of saddles, with the descents to their ends, by B3LYP-D4 in C-PCM water, in PySCF (31 atoms): 1,677 s on 16 vCPUs (AMD EPYC).", "relaxation of the lowest candidates by B3LYP-D4 in C-PCM water, in PySCF, 3 runs (31 atoms): 393 to 1,101 s each on 16 vCPUs (AMD EPYC, Intel Xeon).", "vibrations by B3LYP-D4 in C-PCM water, in PySCF, 3 runs (31 atoms): 663 to 1,403 s each on 32 vCPUs (AMD EPYC).", "def2-TZVPD single points in PySCF, in four functionals in SMD water, and in ωB97M-V also in C-PCM and a vacuum, 4 runs (31 atoms): 1,205 to 1,695 s each on 8 vCPUs (AMD EPYC, Intel Xeon).", "search by a learned potential (OrbMol-v2) plus a model of solvation, 3 runs (14 to 17 atoms): 23 to 750 s each on 16 vCPUs (AMD EPYC).", "relaxation of the lowest candidates by B3LYP-D4 in C-PCM water, in PySCF, 4 runs (7 to 15 atoms): 24 to 122 s each on 4 vCPUs (AMD EPYC).", "vibrations by B3LYP-D4 in C-PCM water, in PySCF, 3 runs (14 to 17 atoms): 105 to 281 s each on 16 vCPUs (AMD EPYC).", "relaxation of the lowest candidates by B3LYP-D4 in C-PCM water, in PySCF (17 atoms): 199 s on 8 vCPUs (AMD EPYC).", "search by a learned potential (OrbMol-v2) plus a model of solvation, 2 runs (7 to 8 atoms): 141 to 193 s each on 4 vCPUs (AMD EPYC).", "vibrations by B3LYP-D4 in C-PCM water, in PySCF, 2 runs (7 to 8 atoms): 86 to 151 s each on 4 vCPUs (AMD EPYC).", "def2-TZVPD single points in PySCF, in four functionals in SMD water, and in ωB97M-V also in C-PCM and a vacuum, 5 runs (7 to 17 atoms): 83 to 347 s each on 4 vCPUs (AMD EPYC)."]}